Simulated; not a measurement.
{"formula": "RbLiIn2I8", "space_group": "P-3", "property": "orbital make-up of the electronic states", "method": {"name": "r²SCAN+rVV10, with Löwdin's projections of the states", "program": "our DFT code", "known_error": "In our tests on 61 crystals, our DFT code and VASP agreed within 0.05 eV on a centre and 1 point on a share nine times in ten, but another choice of orbitals often changes a share by 10 to 60% of itself, and typically moves a centre by 0.1 eV, or by 0.3 for an early metal's d and 0.7 for a metal's p."}, "notes": ["Our DFT code projects the states on free atoms' orbitals, made orthogonal by Löwdin's method, and our own script averages over energy, so counts and shares are approximate.", "A shell's centre is the mean energy of the middle 80% of its filled states, over all its element's atoms, and its marks are the means around their 10% and 90% points. Its count includes its share of the bonds, so a formally empty shell has one too.", "Energies are from the valence-band top, and states are counted down to −17 eV. A shell may have gaps between its marks, so its centre is a mean and needn't be a level. Weight in a distant band can pull a mark far out, and the centre too.", "The shares of the highest filled and the lowest empty state are means over any states that are degenerate with them. Those within 0.3 eV can differ, since a flatter band nearby can outweigh that state.", "The rest of the states lies in shells that aren't named, such as most elements' outer s, or in no orbital, as between the atoms. Most metals' empty p shells aren't projected on, so their neighbours' counts and shares take in part of that weight.", "These states are calculated without spin–orbit coupling, which would split I 5p, In 5p and Rb 4p.", "The remaining notes are on the crystal's structure and ground state.", "The gap of a halide in r²SCAN+rVV10 is typically 25 to 35% too narrow, by our tests.", "With spin–orbit coupling a gap in r²SCAN+rVV10 is usually too narrow, so it needn't be nearer the real one than the gap without."], "values": {"filled_shells": {"Rb 4p": {"electrons_per_atom": 6.0, "centre_eV": -10.25, "lower_mark_eV": -10.3, "upper_mark_eV": -10.2}, "In 5s": {"electrons_per_atom": 1.0, "centre_eV": -5.67, "lower_mark_eV": -12.0, "upper_mark_eV": -4.4}, "In 5p": {"electrons_per_atom": 1.6, "centre_eV": null, "lower_mark_eV": null, "upper_mark_eV": -1.3}, "I 5p": {"electrons_per_atom": 5.3, "centre_eV": -1.27, "lower_mark_eV": -3.0, "upper_mark_eV": -0.2}}, "shares_within_0.3_eV_of_the_valence_band_top_percent": {"I 5p": 99, "the rest": 1}, "shares_within_0.3_eV_of_the_conduction_band_bottom_percent": {"I 5p": 48, "In 5s": 42, "In 5p": 1, "the rest": 9}, "shares_of_the_highest_filled_state_percent": {"I 5p": 99, "the rest": 1}, "shares_of_the_lowest_empty_state_percent": {"I 5p": 39, "In 5s": 38, "the rest": 23}}, "structure": {"cell": {"a": 7.376, "c": 10.416}, "sites": [["Rb", "1a", 0, 0, 0], ["Li", "1b", 0, 0, 0.5], ["In", "2d", "1/3", "2/3", 0.2567], ["I", "2d", "1/3", "2/3", -0.0052], ["I", "6g", 0.0225, 0.3328, 0.669]], "relaxed_in": "r²SCAN+rVV10", "starting_structure": "a calculated one from the Alexandria database"}, "ground_state": {"method": "r²SCAN+rVV10", "program": "our DFT code", "energy_above_hull_meV_per_atom": 8, "magnetic_order": "none"}, "notes_on_the_results": {"notes": ["Part of In 5p lies far down, among the s bands, which pull its lower mark down to −11.5 eV, and can pull its centre too, which comes out at −4.66 eV, so neither is given as a value.", "The highest energy at which Rb 4p holds most of the states is −10.23 eV, and the next band begins 5.35 eV above that."]}, "run_times": {"this_property": ["Our DFT code, r²SCAN+rVV10 single point with density of states (12 atoms, 48 k-points, 486-point k-mesh for the density of states): 51 s on 16 vCPUs (Intel Xeon)."]}}